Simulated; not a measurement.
{"formula": "LaAuZn2Ge", "space_group": "Imm2", "property": "Mössbauer parameters", "of": {"nucleus": "197Au"}, "method": {"name": "r²SCAN", "program": "dft", "known_error": "Those of linear gold(I) were 11 to 38% too small, and those of square-planar gold(III) up to 1.9 mm/s off, most of all where the measured one is near zero."}, "notes": ["Spin–orbit coupling is left out, which can move the gradients at and beside Au. In our tests it moved some heavy elements' by next to nothing, and Bi's in Bi₂Se₃ by over half.", "Where the asymmetry is near 1, the signs and Vzz's axis say little.", "The line was fitted to shifts from −1.47 to +2.45 mm/s, so one outside that range may be further off."], "values": {"sites": {"Au": {"isomer_shift_mm_per_s": null, "quadrupole_splitting_mm_per_s": 1.46, "Vzz_1e21_V_per_m2": 11.9, "asymmetry": 0.99}}}, "structure": {"cell": {"a": 4.293, "b": 4.339, "c": 10.705}, "sites": [["La", "2a", 0, 0, 0], ["Au", "2b", 0, 0.5, 0.2499], ["Zn", "2a", 0, 0, 0.6187], ["Zn", "2b", 0, 0.5, 0.7476], ["Ge", "2a", 0, 0, 0.3882]], "relaxed_in": "r²SCAN", "starting_structure": "a calculated one from the Alexandria database"}, "ground_state": {"method": "r²SCAN", "program": "dft", "energy_above_hull_meV_per_atom": 39, "magnetic_order": "none"}, "notes_on_the_results": {"notes": ["The parameters are for atoms at rest. Velocities are for the γ ray of 77.3 keV. The splitting has the sign of eQVzz, for the ground level's tabulated quadrupole moment Q of +547 mb (Stone, IAEA, INDC(NDS)-0833, 2021).", "At Au the isomer shift comes out as +3.13 mm/s.", "At Au the asymmetry is so near 1 that the quadrupole splitting and Vzz have no sign.", "By Löwdin's projections in the DFT code, Au's d orbitals hold 9.66 electrons, and dxy + dx²−y² − (dxz + dyz)/2 − dz² is −0.05, with z along the axis of Vzz. These counts move charge from anions to cations, so they compare only between sites with like neighbours, and to about 0.03 electron. A positive imbalance makes Vzz more positive, but uneven p orbitals, which aren't counted, often outweigh it.", "The isomer shift is against a source in Pt, from the density at the nucleus by a straight line that is fitted to the measured shifts of 12 sites. It misses those by nearly a fifth of their range, so the shift isn't given as a value.", "The remaining notes are on the crystal's structure and ground state.", "The crystal lies 39 meV per atom above another structure of this formula, one built by analogy with a form of BaAuZn₂Ge, in space group I4mm."]}, "run_times": {"this_property": ["r²SCAN single point with electric field gradients (5 atoms, 4,000 k-points): 33 s on 4 vCPUs (AMD EPYC).", "r²SCAN single point with electric field gradients on a coarser k-mesh as a check (5 atoms, 1,944 k-points): 49 s on 4 vCPUs (Intel Xeon).", "r²SCAN single point (5 atoms, 864 k-points): 53 s on 4 vCPUs (Intel Xeon).", "Together these used 9.0 vCPU-minutes."]}}